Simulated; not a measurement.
{"formula": "Mn2FeSbO6", "space_group": "P2_1/c", "property": "lattice thermal conductivity", "of": {"temperature_K": 300}, "method": {"name": "the phonons' Boltzmann equation with three-phonon, four-phonon and isotope scattering but none by spins, and wave-like tunnelling between branches, on forces from r²SCAN+U", "program": "The DFT code, phono3py 4.13 and FourPhonon 1.3, with our own scripts for the force constants", "known_error": "In our test of r²SCAN near 300 K on 44 crystals that are bonded in three dimensions, it lay typically 13% above single crystals' measured values and 50% above polycrystals', and one in ten was off by a factor of 2. None of those was a metal or a magnet, or held hydrogen."}, "notes": ["The crystal is taken as perfectly ordered, and any mixing of its elements on one kind of site, as in a solid solution, would usually lower the conductivity, and greatly if their masses differ widely.", "The conductivity is a mean over directions, for the perfect lattice as it is at 0 K, whether or not that survives to this temperature.", "The force constants were fitted to the forces in 36 randomly displaced supercells, with Born charges found by perturbation theory with PBEsol+U, on the crystal as relaxed in that, with a U of 3.5 eV on Fe and 3.9 eV on Mn.", "The strongest bonds set the cubic forces' share, which says little of a loosely held atom.", "The carriers' medians are weighted by the heat that each mode carries, and that of the free path needn't be the product of the other two. These medians follow whichever modes still carry the heat, so more scattering can raise them.", "Branches are counted from the lowest at each wavevector.", "The phonons' mesh has 315 wavevectors, and a listed mode's share of the heat is that of all its equivalent wavevectors together. The modes nearest Γ also stand for the longer waves that the mesh misses, so their shares, and those of the lowest frequencies, depend on the mesh. The four-phonon rates are sampled at random, so the lifetime and share of a mode that is scattered mostly that way can be far off.", "Tunnelling between branches is in the conductivity, and is left out of the shares of the heat and of the medians.", "The grains' walls are taken to scatter every phonon.", "An element's sites are numbered in the order in which the structure lists them.", "The heat capacity and the diffusivity too are the vibrations' alone.", "Wavevectors q are in the reciprocal axes of the conventional cell.", "The values leave out spin–orbit coupling.", "The remaining notes are on the crystal's structure and ground state.", "A real form can lie above another if it is made at high pressure or temperature. DFT can also misrank two forms, as r²SCAN puts rutile above anatase, and hcp Co above bcc.", "In our tests on oxides, the gap in r²SCAN with a U missed measured ones by 0.5 eV on average, and was about as often too wide as too narrow.", "r²SCAN+U can choose the wrong magnetic order, or give one to a crystal that really has none."], "caution": "The crystal's structure or ground state is in some doubt; see the notes after the results.", "values": {"conductivity_W_per_m_K": 3.3, "conductivity_by_axis_W_per_m_K": {"a": 3.2, "b": 3.4, "c": 3.4}, "isotopically_pure_conductivity_W_per_m_K": 3.3, "conductivity_in_100_nm_grains_W_per_m_K": 2.7, "frequency_below_which_heat_is_carried_in_100_nm_grains_cm-1": {"50%": 85, "90%": 279}, "percent_of_heat_by_the_lowest_three_branches_in_100_nm_grains": 54, "lattice_thermal_diffusivity_mm2_per_s": 1.1, "isochoric_heat_capacity_MJ_per_m3_K": 3.01, "heat_carriers": {"median_free_path_nm": 17, "median_speed_km_per_s": 3.2, "median_lifetime_ps": 5.1, "percent_of_heat_capacity_that_carries_half_the_heat": 0.6}, "frequency_below_which_heat_is_carried_cm-1": {"50%": 66, "90%": 252}, "percent_of_heat_by_frequency_cm-1": {"0 to 50": 31, "50 to 100": 36, "100 to 150": 9, "150 to 200": 8, "200 to 250": 6, "250 to 300": 4, "300 to 350": 2, "over 350": 4}, "percent_of_heat_by_branch": {"1": 27, "2": 23, "3": 14, "4": 3, "5": 1, "6": 1, "7 to 60": 30}, "modes_that_carry_the_most_heat": [{"branch": 3, "at": "q = (0, 1/7, 0)", "equivalent_wavevectors": 2, "frequency_cm-1": 66, "speed_km_per_s": 7.1, "lifetime_ps": 13, "percent_of_heat": 6.2}, {"branch": 1, "at": "q = (0, 0, 1/5)", "equivalent_wavevectors": 2, "frequency_cm-1": 32, "speed_km_per_s": 3.6, "lifetime_ps": 44, "percent_of_heat": 4.6}, {"branch": 3, "at": "q = (0, 0, 1/5)", "equivalent_wavevectors": 2, "frequency_cm-1": 59, "speed_km_per_s": 6.5, "lifetime_ps": 8.6, "percent_of_heat": 2.9}, {"branch": 1, "at": "q = (1/9, 0, −1/5)", "equivalent_wavevectors": 2, "frequency_cm-1": 30, "speed_km_per_s": 3.6, "lifetime_ps": 27, "percent_of_heat": 2.7}, {"branch": 1, "at": "q = (1/9, 1/7, −1/5)", "equivalent_wavevectors": 4, "frequency_cm-1": 44, "speed_km_per_s": 3.4, "lifetime_ps": 15, "percent_of_heat": 2.5}, {"branch": 1, "at": "q = (0, 1/7, 0)", "equivalent_wavevectors": 2, "frequency_cm-1": 32, "speed_km_per_s": 3.5, "lifetime_ps": 21, "percent_of_heat": 2.4}, {"branch": 2, "at": "q = (0, 0, 1/5)", "equivalent_wavevectors": 2, "frequency_cm-1": 32, "speed_km_per_s": 3.6, "lifetime_ps": 22, "percent_of_heat": 2.3}, {"branch": 2, "at": "q = (1/9, 0, −1/5)", "equivalent_wavevectors": 2, "frequency_cm-1": 31, "speed_km_per_s": 3.6, "lifetime_ps": 22, "percent_of_heat": 2.2}], "heat_capacity_weighted_anharmonic_linewidth_percent_of_frequency": 3.2, "cubic_forces_at_classical_thermal_displacements_percent_of_harmonic": 14, "four_phonon_percent_of_heat_carrying_phonons_scattering": 23, "tunnelling_percent_of_conductivity": 20}, "structure": {"cell": {"a": 5.24, "b": 5.396, "c": 9.255, "beta": 124.11}, "sites": [["Mn", "4e", 0.2337, 0.0491, 0.7464], ["Fe", "2a", 0, 0, 0], ["Sb", "2d", 0.5, 0, 0.5], ["O", "4e", 0.128, 0.19, 0.4398], ["O", "4e", 0.2478, 0.6946, 0.4322], ["O", "4e", 0.3766, 0.0581, 0.2552]], "relaxed_in": "r²SCAN+U (U = 1.7 eV on Mn and 2.5 eV on Fe)", "starting_structure": "a calculated one from the Materials Project"}, "ground_state": {"method": "r²SCAN+U", "program": "dft", "energy_above_hull_meV_per_atom": 40, "magnetic_order": "antiferromagnetic"}, "notes_on_the_results": {"notes": ["The forces are those of the antiferromagnetic state that was calculated, at 0 K. Its spins then have less symmetry than the crystal, so the fit averages the force constants over their domains, and misses the harmonic forces by 0.4%. Heat that the spins carry is left out, and so is their scattering of phonons. That scattering would lower the lattice's part, above all where the spins are disordered. In our test at 300 K, MnF₂, MnO and MnTe, and NiO and Fe₂O₃ with a U, came out at 0.7 to 1.4 times their measured conductivities, but Cr₂O₃ at 3.4 times.", "The conductivity would be 35% higher without four-phonon scattering, and unchanged in the relaxation-time approximation.", "Our own correction for the longest sound waves, which phono3py's mesh samples poorly, gives 14% of the conductivity.", "Tunnelling isn't calculated again for the mean values without four-phonon scattering, with one isotope of each element and in grains, but is held at 0.67 W/(m K).", "By the fitted force constants, the lowest optical mode at Γ is 44 cm⁻¹, with 59% of its kinetic energy on O (29% on O2 and 28% on O1), 21% on Mn and 18% on Sb; and the lowest mode of the waves that double the cell, at q = (1/2, 1/2, 1/2), is 73 cm⁻¹, with 52% of its kinetic energy on Mn, 25% on O (11% on O2 and 11% on O1) and 20% on Sb.", "A separate calculation of its harmonic spectrum, by frozen waves, found no imaginary mode at its own wavevectors.", "The remaining notes are on the crystal's structure and ground state.", "The crystal lies 40 meV per atom above another structure of this formula, one from the Materials Project in space group R3.", "In rougher runs, whose k-points may differ, another magnetic order has nearly the lowest one's energy, and a gap in r²SCAN+U that is about 0.3 eV narrower."]}, "run_times": {"this_property": ["Drawing of randomly displaced supercells: 4 s on 4 vCPUs (AMD EPYC).", "r²SCAN+U single point, 40 runs (spin-polarised): from 59 s (120 atoms, 6 k-points) to 6.0 min (200 atoms, 12 k-points) on 16 vCPUs (AMD EPYC), summing to 77 min.", "PBEsol+U single point, 2 runs (40 atoms, spin-polarised): 15 s (3×3×3 k-mesh) and 67 s (96 k-points) on 16 vCPUs (AMD EPYC).", "PBEsol+U relaxation (40 atoms, 3×3×3 k-mesh, spin-polarised, 5 steps): 26 s on 16 vCPUs (AMD EPYC).", "PBEsol+U single point with band energies, 2 runs (40 atoms, 96 k-points, spin-polarised): 47 s (bands at 14 k-points) and 98 s (bands at 68 k-points) on 16 vCPUs (AMD EPYC).", "PBEsol+U DFPT permittivity and Born charges with their ground state (40 atoms, 36 k-points, 96-point k-mesh for the field's response in a reduced basis, spin-polarised): 15 min on 32 vCPUs (AMD EPYC).", "phono3py and FourPhonon, phonon Boltzmann transport with three-phonon scattering and randomly sampled four-phonon processes, after a fit of force constants to given forces (20 atoms, 315 three-phonon q-points): 5.0 min on 16 vCPUs (Intel Xeon).", "Together these used 31 vCPU-hours."]}}